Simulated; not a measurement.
{"material": "amorphous SiO₂/largely crystalline HfO₂ with an oxide layer of 75% Ge and 25% Al", "family": "dipole layers between amorphous silica and largely crystalline hafnia", "design": {"dopant": "Ge", "codopant": "Al", "share": 25}, "added_cations_1e14_per_cm2": {"Al": 1.81, "Ge": 5.44}, "method": "Learned potentials made this structure. NEP89 quenched the two films, and PET-MAD relaxed them, and then, with every mass set to 25 u, melted the middle of the stack at 5000 K, held it at 3200 K for 4.5 ps, cooled it to 1400 K in 9 ps and then to 100 K, and relaxed it. r²SCAN at 500 eV (PAW, Γ point, dipole correction) then relaxed it for up to 12 steps, towards 0.12 eV/Å. Atoms tagged 0 stayed where the potentials put them, and those tagged 2 moved as one body. The undoped stacks' and crystalline oxides' values were calculated beforehand in the DFT code, with the same PAW files. A threshold shift is the vacuum step of a blank, which is the same stack with a layer of HfO₂, less this stack's.", "check_against_measurements": "This method missed its check: for six elements, differences between mean shifts were 0.32 V off, where 0.25 was allowed and predicting no change gives 0.44. That supports a large change's direction, and not its size. The other quantities are unchecked. Measured with Al alone, in other stacks: +40 mV for each 10¹⁴/cm² (Suarez-Segovia et al., IEEE Electron Device Letters), and +0.12 V for 0.56 nm of its oxide (Zheng et al., IEEE Transactions on Electron Devices, 2022). No measured shift was compared for Ge.", "limits": "There is no silicon channel, gate metal or fixed charge, and the layer was put at the interface by hand. The potentials have no explicit long-range electrostatics. PET-MAD's energies favour large dipoles more than r²SCAN's do, so it probably exaggerates differences between layers. The slab's free faces can set its gap. The melt's height is fixed by an assumed volume for each oxide, which the added thickness mostly repeats.", "note": "This is one small glass. Its step scatters from glass to glass by 0.6 to 1.2 V, depending on the layer, so only the mean of many is a prediction. A state's shares are as the DFT code divides it among the atoms, and another division would give other shares.", "zero_of_the_shifts": "The blank only adds HfO₂ to HfO₂, which should shift nothing, yet its vacuum step lies 0.26 ± 0.05 V from that of the stack with no layer, for an unknown cause. So the zero of these shifts is unsure by about that much, and those from the blank were mostly more negative than the measured ones.", "threshold_shift_of_all_cells_V": {"mean": 0.017, "standard_error": 0.077, "cells": 126, "mean_from_the_stack_with_no_layer": 0.277}, "r2SCAN": {"vacuum_step_hafnia_less_silica_eV": -2.381, "slab_gap_eV": 3.903, "highest_filled_state_shares": {"Si": 0.02, "O": 0.95, "Hf": 0.01, "Ge": 0.01, "Al": 0.0}, "lowest_empty_state_shares": {"Si": 0.0, "O": 0.54, "Hf": 0.2, "Ge": 0.25, "Al": 0.0}, "threshold_shift_V": 0.602, "largest_force_left_eV_per_angstrom": 0.095, "dopants": {"Al": {"effective_coordination_number": 3.91, "oxygen_bond_angstrom": 1.757, "share_of_its_oxygens_on_Si": 0.62, "share_of_its_oxygens_on_Hf": 0.0}, "Ge": {"effective_coordination_number": 4.23, "oxygen_bond_angstrom": 1.783, "share_of_its_oxygens_on_Si": 0.2, "share_of_its_oxygens_on_Hf": 0.68}}, "Si_O_Si_bridges": 43, "oxygens_on_one_Si": 10, "O_O_bonds": 0}, "structure_from_the_learned_potentials": {"cell_angstrom": [10.5, 10.5, 29.0], "elements": "Si O O Si O O O O O O O O O O Si O O O O Si O Si O Si O O O Si O O Si O Si Si O O O O O Si O O Si Si Si Si Si O O O O O O Si Si O O O Si Si Si Si O O O O O O Si Si O O O O O Hf O O Hf Hf O O O Hf Hf O Hf O Hf O O Hf O O O O O O O O O O Hf Hf O Hf O Hf Hf Hf O O Hf O O O O O O O O Hf O O O O O O Hf O O Hf O Hf Hf O Hf O Hf Hf Hf O O O O O Ge O Ge Ge O O O O O Ge Al O O O Ge O O O Ge Al O", "tags": "01100000110010110111111101010010011001101110101111100110110000110000011012222112121222122211122222122121112111112111221112112121122211112221212211111111111111111111111", "positions_angstrom": [[5.218, 5.362, 8.041], [1.985, 4.048, 12.191], [8.494, 5.382, 10.074], [4.324, 3.213, 6.152], [1.137, 1.319, 5.968], [6.629, 0.207, 6.17], [0.399, 10.289, 8.122], [4.559, 6.758, 7.482], [2.88, 6.536, 10.188], [4.945, 9.024, 13.284], [2.836, 3.386, 5.51], [2.194, 7.564, 6.698], [0.924, 8.214, 9.921], [7.838, 1.337, 8.288], [2.173, 2.385, 9.41], [0.583, 5.484, 9.647], [4.456, 1.588, 6.281], [8.99, 9.099, 9.764], [5.171, 7.599, 11.121], [0.639, 3.146, 12.042], [5.314, 5.517, 9.612], [3.912, 10.256, 9.298], [2.78, 0.903, 9.169], [8.198, 4.305, 11.265], [0.028, 6.51, 5.55], [8.76, 0.91, 10.713], [10.154, 7.907, 7.703], [1.057, 6.846, 13.631], [5.563, 3.87, 5.276], [4.366, 4.037, 7.575], [3.501, 3.788, 11.677], [4.326, 9.26, 6.329], [7.028, 4.199, 5.978], [9.694, 4.813, 9.122], [0.87, 6.651, 12.011], [3.38, 8.829, 8.694], [7.637, 2.713, 6.186], [6.726, 9.678, 11.216], [6.072, 1.559, 15.056], [1.472, 2.885, 6.247], [4.268, 5.205, 11.898], [7.714, 6.969, 14.072], [7.506, 5.342, 14.059], [0.607, 7.782, 6.38], [1.296, 6.719, 10.47], [0.201, 0.11, 6.501], [8.323, 9.863, 11.051], [8.662, 4.505, 14.792], [0.352, 2.719, 13.611], [9.71, 3.887, 11.744], [4.251, 10.056, 10.859], [1.792, 2.91, 7.838], [9.182, 0.542, 6.189], [4.389, 6.282, 10.711], [8.401, 2.078, 9.63], [9.522, 5.233, 7.599], [7.436, 3.052, 10.537], [3.345, 3.295, 10.12], [10.381, 8.952, 8.935], [7.81, 1.194, 6.686], [5.103, 0.162, 6.722], [3.623, 8.076, 7.269], [9.544, 3.154, 9.101], [1.037, 2.283, 10.648], [5.194, 0.178, 8.33], [0.514, 9.245, 5.665], [6.644, 5.122, 7.273], [0.252, 3.848, 5.774], [9.777, 5.136, 6.012], [5.276, 9.107, 11.715], [4.371, 2.816, 12.627], [8.309, 4.967, 5.29], [6.232, 10.419, 17.77], [5.519, 8.504, 21.899], [5.521, 5.785, 21.715], [2.023, 7.039, 23.297], [2.022, 5.786, 21.715], [0.834, 0.528, 15.616], [9.014, 6.005, 19.618], [5.517, 1.784, 23.288], [7.247, 9.943, 20.082], [3.768, 0.491, 23.653], [3.814, 9.91, 19.819], [7.268, 9.622, 22.185], [0.27, 4.376, 22.202], [2.017, 3.259, 21.906], [7.297, 0.569, 16.16], [7.266, 2.931, 23.722], [9.016, 1.784, 23.291], [9.019, 3.262, 21.91], [0.28, 10.038, 20.046], [7.368, 3.507, 18.163], [7.42, 1.996, 19.699], [7.268, 8.185, 23.719], [2.013, 0.535, 21.702], [9.023, 5.79, 21.721], [9.016, 0.537, 21.702], [2.021, 8.506, 21.898], [2.259, 7.7, 18.431], [0.267, 2.93, 23.724], [5.518, 0.533, 21.701], [6.508, 5.301, 17.554], [3.769, 4.374, 22.195], [2.005, 0.862, 19.416], [0.258, 4.583, 20.065], [7.316, 8.645, 18.536], [3.771, 8.187, 23.717], [5.535, 6.012, 19.576], [4.79, 2.937, 14.53], [3.692, 3.552, 18.219], [0.285, 7.072, 19.787], [1.75, 10.086, 17.958], [5.52, 7.038, 23.298], [7.25, 7.162, 19.931], [3.843, 7.119, 20.276], [4.212, 4.055, 16.213], [7.266, 0.489, 23.658], [3.773, 5.742, 23.67], [8.894, 9.323, 12.463], [0.164, 2.046, 19.094], [8.129, 9.543, 15.192], [3.77, 9.622, 22.181], [7.231, 4.63, 19.982], [1.797, 4.577, 18.146], [7.27, 5.742, 23.675], [8.978, 9.959, 18.133], [9.02, 8.508, 21.907], [2.36, 2.073, 17.611], [9.038, 0.782, 19.61], [5.52, 3.258, 21.903], [0.277, 5.743, 23.678], [2.016, 1.784, 23.289], [8.224, 2.033, 17.108], [5.607, 0.994, 19.505], [0.179, 8.588, 18.394], [0.785, 5.471, 14.416], [0.271, 9.624, 22.183], [0.265, 0.489, 23.658], [9.022, 7.041, 23.303], [2.094, 5.988, 19.647], [7.269, 4.376, 22.2], [0.565, 8.372, 16.491], [3.767, 2.932, 23.719], [0.274, 8.187, 23.717], [9.219, 4.51, 18.112], [5.38, 7.928, 18.387], [8.756, 8.414, 13.965], [7.352, 4.875, 12.498], [1.726, 9.606, 16.148], [3.781, 8.344, 18.997], [0.382, 3.267, 16.32], [4.149, 5.653, 18.024], [5.53, 2.623, 18.151], [3.012, 2.183, 14.925], [3.343, 9.434, 15.666], [0.277, 3.683, 18.293], [10.338, 4.068, 14.682], [3.731, 1.892, 19.698], [10.407, 7.933, 14.084], [6.074, 4.826, 14.775], [1.637, 2.037, 15.916], [3.786, 4.539, 20.087], [4.853, 7.121, 15.619], [2.515, 7.453, 13.911], [5.145, 5.604, 16.338], [3.96, 8.199, 14.517], [8.923, 7.442, 18.123]]}, "structure_after_r2SCAN": {"cell_angstrom": [10.5, 10.5, 29.0], "elements": "Si O O Si O O O O O O O O O O Si O O O O Si O Si O Si O O O Si O O Si O Si Si O O O O O Si O O Si Si Si Si Si O O O O O O Si Si O O O Si Si Si Si O O O O O O Si Si O O O O O Hf O O Hf Hf O O O Hf Hf O Hf O Hf O O Hf O O O O O O O O O O Hf Hf O Hf O Hf Hf Hf O O Hf O O O O O O O O Hf O O O O O O Hf O O Hf O Hf Hf O Hf O Hf Hf Hf O O O O O Ge O Ge Ge O O O O O Ge Al O O O Ge O O O Ge Al O", "tags": "01100000110010110111111101010010011001101110101111100110110000110000011012222112121222122211122222122121112111112111221112112121122211112221212211111111111111111111111", "positions_angstrom": [[5.218, 5.362, 8.041], [2.201, 3.933, 12.212], [8.757, 5.365, 10.101], [4.324, 3.213, 6.152], [1.137, 1.319, 5.968], [6.629, 0.207, 6.17], [0.399, 10.289, 8.122], [4.559, 6.758, 7.482], [3.017, 6.582, 10.025], [5.121, 9.133, 13.157], [2.836, 3.386, 5.51], [2.194, 7.564, 6.698], [0.946, 8.182, 9.886], [7.838, 1.337, 8.288], [2.238, 2.397, 9.354], [0.785, 5.412, 9.51], [4.456, 1.588, 6.281], [9.013, 9.074, 9.78], [5.269, 7.665, 11.03], [0.839, 3.091, 12.012], [5.422, 5.511, 9.604], [3.908, 10.262, 9.262], [2.795, 0.91, 9.11], [8.403, 4.259, 11.223], [0.028, 6.51, 5.55], [8.902, 0.924, 10.658], [10.154, 7.907, 7.703], [1.19, 6.886, 13.447], [5.563, 3.87, 5.276], [4.366, 4.037, 7.575], [3.676, 3.818, 11.549], [4.326, 9.26, 6.329], [7.028, 4.199, 5.978], [9.858, 4.773, 9.064], [1.108, 6.493, 11.87], [3.38, 8.829, 8.694], [7.637, 2.713, 6.186], [6.734, 9.817, 10.996], [6.524, 1.649, 14.741], [1.472, 2.885, 6.247], [4.294, 5.297, 11.848], [7.816, 6.908, 13.99], [7.653, 5.298, 13.921], [0.607, 7.782, 6.38], [1.434, 6.69, 10.322], [0.201, 0.11, 6.501], [8.338, 9.926, 10.988], [8.807, 4.465, 14.66], [0.621, 2.685, 13.636], [9.873, 3.802, 11.836], [4.224, 10.09, 10.828], [1.792, 2.91, 7.838], [9.182, 0.542, 6.189], [4.488, 6.341, 10.64], [8.503, 2.071, 9.571], [9.522, 5.233, 7.599], [7.583, 3.056, 10.497], [3.401, 3.349, 10.012], [10.381, 8.952, 8.935], [7.81, 1.194, 6.686], [5.103, 0.162, 6.722], [3.623, 8.076, 7.269], [9.681, 3.119, 9.068], [1.148, 2.253, 10.628], [5.194, 0.178, 8.33], [0.514, 9.245, 5.665], [6.644, 5.122, 7.273], [0.252, 3.848, 5.774], [9.777, 5.136, 6.012], [5.35, 9.191, 11.579], [4.712, 2.86, 12.325], [8.309, 4.967, 5.29], [6.427, 10.487, 17.311], [5.723, 8.557, 21.384], [5.724, 5.838, 21.2], [2.226, 7.092, 22.782], [2.225, 5.838, 21.2], [1.056, 0.472, 15.059], [9.219, 6.061, 19.111], [5.721, 1.837, 22.773], [7.461, 9.959, 19.554], [3.971, 0.544, 23.138], [4.017, 9.953, 19.26], [7.472, 9.674, 21.67], [0.473, 4.429, 21.687], [2.22, 3.312, 21.391], [7.659, 0.599, 15.878], [7.469, 2.984, 23.207], [9.22, 1.837, 22.776], [9.222, 3.315, 21.395], [0.436, 10.08, 19.545], [7.535, 3.532, 17.822], [7.529, 2.051, 19.366], [7.472, 8.238, 23.204], [2.216, 0.588, 21.186], [9.227, 5.843, 21.206], [9.219, 0.59, 21.187], [2.225, 8.559, 21.383], [2.442, 7.762, 17.929], [0.47, 2.983, 23.209], [5.721, 0.586, 21.186], [6.622, 5.305, 17.17], [3.972, 4.427, 21.68], [2.171, 0.902, 18.914], [0.449, 4.635, 19.58], [7.512, 8.654, 17.976], [3.974, 8.24, 23.202], [5.714, 6.069, 19.078], [5.053, 2.856, 14.235], [3.835, 3.527, 17.754], [0.491, 7.102, 19.282], [1.826, 10.14, 17.475], [5.724, 7.09, 22.782], [7.441, 7.208, 19.403], [4.055, 7.213, 19.745], [4.276, 4.035, 15.78], [7.469, 0.542, 23.143], [3.976, 5.795, 23.155], [8.746, 9.462, 12.476], [0.389, 2.095, 18.725], [8.225, 9.34, 15.166], [3.974, 9.675, 21.666], [7.432, 4.683, 19.523], [1.987, 4.589, 17.702], [7.474, 5.795, 23.16], [9.17, 9.966, 17.616], [9.224, 8.561, 21.392], [2.539, 2.062, 17.103], [9.181, 0.856, 19.041], [5.723, 3.311, 21.388], [0.481, 5.796, 23.163], [2.219, 1.837, 22.774], [8.584, 1.941, 17.065], [5.774, 1.027, 19.03], [0.35, 8.622, 17.908], [0.941, 5.544, 14.303], [0.474, 9.677, 21.668], [0.468, 0.542, 23.143], [9.226, 7.094, 22.788], [2.329, 6.049, 19.126], [7.472, 4.429, 21.685], [0.749, 8.375, 16.005], [3.97, 2.984, 23.204], [0.478, 8.24, 23.202], [9.392, 4.531, 17.67], [5.578, 7.962, 17.822], [8.806, 8.355, 13.827], [7.504, 4.877, 12.373], [1.932, 9.602, 15.717], [3.986, 8.405, 18.409], [0.534, 3.224, 16.041], [4.258, 5.702, 17.563], [5.726, 2.641, 17.652], [3.293, 2.025, 14.522], [3.621, 9.388, 15.569], [0.462, 3.698, 17.883], [10.491, 4.15, 14.559], [3.905, 1.941, 19.228], [10.444, 7.911, 13.657], [6.236, 4.724, 14.553], [1.769, 2.046, 15.326], [4.002, 4.597, 19.597], [5.033, 7.037, 15.142], [2.567, 7.662, 13.742], [5.238, 5.57, 15.955], [4.123, 8.242, 14.291], [9.125, 7.445, 17.605]]}, "run_times": ["melt and quench of 2 cells with the learned potential PET-MAD, 64 runs (167 atoms): 1,915 to 5,042 s each on 4 vCPUs (AMD EPYC, Intel Xeon).", "r²SCAN relaxation, 128 runs (167 atoms): 102 to 1,306 s each on 16 vCPUs (AMD EPYC, Intel Xeon).", "HSE06 single point, 4 runs (167 atoms): 376 to 426 s each on 16 vCPUs (AMD EPYC)."]}